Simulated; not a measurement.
{"formula": "B", "space_group": "R-3m", "property": "barrier to an atom's migration", "of": {"atom": "B", "mechanism": "vacancy", "path": "the easiest that leads in all three directions"}, "method": {"name": "r²SCAN in a supercell, on paths from nudged elastic bands in the learned potential PET-MAD", "program": "The DFT code, with UPET 0.3.1 and ASE 3.30 for the paths"}, "notes": ["The barrier is the least energy, above the lowest form of one isolated vacancy, at which the hops that were found join into one network in three directions. The energy to make the vacancy, its binding to other defects, and zero-point motion are left out.", "The supercell has 96 atoms and repeats every 9.8 Å, with the crystal's lattice held. The supercell is neutral, but its vacancy may pass charge to the crystal's bands, and a real one may be charged.", "The potential's own values and the size corrections come from structures that the learned potential PET-MAD relaxed and DFT didn't. The potential was trained on r²SCAN.", "Each energy has its own size correction, for the strain between the defect and its periodic copies, which the potential finds in a cell of 288 atoms. The nearest copies lie hardly farther off in the larger cell, so it shows only part of the strain.", "For such a defect a potential can be much farther from DFT than for a simple ion in a salt.", "An element's sites are numbered in the order in which the structure lists them.", "Fixed settings of the search for hops, unless a run says otherwise: BFGS relaxes the defect's forms to 0.015 eV/Å or for 150 steps, whichever comes first. A band starts with 5 to 9 images between its ends, and has springs of 1 eV/Å² and the improved tangent. FIRE moves it to 0.3 eV/Å or for 25 steps, and then, with its top image climbing and looser limits for the others, to 0.04 eV/Å or for 80 steps. A band that passes a resting place is split there. A top image that hasn't settled is then moved on its own, by BFGS. A hop is given up if its ends relax to other places, if over 0.12 eV/Å is left on its top image, or if an atom jumps over 2.2 Å between images. In a larger cell BFGS relaxes each form and saddle to 0.01 eV/Å or for 110 steps, with a saddle kept from moving along its band. Any band still running 120 minutes into the search is stopped, and so is any relaxation at 180 minutes.", "Fixed settings of DFT's correction of a hop: it takes up to 10 quasi-Newton steps, which start from the potential's force constants and move no atom over 0.2 Å. They end once the next is predicted to change the energy by under 0.02 eV, or 0.06 after the last that is allowed, and that change is added. A saddle whose first forces reach 0.15 eV/Å (rms) is also tested by a step off it, if any step is left.", "The remaining notes are on the crystal's structure and ground state.", "The gap in r²SCAN is typically 20 to 30% too narrow, by our tests."], "caution": "Some of these results are doubtful; see the notes after them.", "values": {"barrier_in_all_three_directions_eV": 2.76, "hops_calculated_in_DFT": [{"between": "B1 and B1", "length_Å": 1.67, "saddle_above_the_lowest_form_eV": 2.76}], "neighbours_of_the_moving_atom": {"at_the_limiting_saddle": "4 B at 1.95 to 2.05 Å", "nearest_other_atom_there": "B at 2.30 Å", "nearest_B_there_had_they_not_moved": "2.21 to 2.24 Å", "nearest_B_when_it_is_on_its_lattice_site": "6 at 1.67 to 1.80 Å"}, "size_correction_in_the_barrier_eV": -0.2, "by_the_learned_potential_alone": {"barrier_in_all_three_directions_eV": 2.2, "energies_along_the_limiting_hop_without_size_correction_eV": [0.91, 1.09, 1.92, 2.4, 2.06, 1.18, 0.95], "limiting_hop_bows_by_Å": 0.0}}, "structure": {"cell": {"a": 4.899, "c": 12.514}, "sites": [["B", "18h", 0.1185, 0.8815, 0.3914], ["B", "18h", 0.1371, 0.8629, 0.1424]], "relaxed_in": "r²SCAN", "starting_structure": "a measured one from the Crystallography Open Database"}, "ground_state": {"method": "r²SCAN", "program": "dft", "energy_above_hull_meV_per_atom": 0, "magnetic_order": "none"}, "notes_on_the_results": {"notes": ["As the potential relaxes it, without DFT, the vacancy is lowest at B2. It is 0.86 eV higher at B1.", "The path also needs 2 other kinds of hop, with lower saddles, which this calculation left to the potential.", "The supercell's net moment is 1.0 μB with the vacancy at rest, and 1.0 at the saddle. Each was started from one pattern of spins, and other states of the spins or orbitals, which weren't searched, could shift the barrier.", "On the potential's vacancy and saddle, r²SCAN found forces of 0.30 eV/Å (rms). Relaxing them in r²SCAN moved atoms by up to 0.07 Å. That took 2 steps for the vacancy and 2 steps for the saddle.", "The easiest path, which crosses the crystal in the ab plane, takes 1.56 eV, by a calculation that rests partly on structures which only the potential relaxed.", "In the supercell the potential has 1.18 eV for the saddle that limits its own easiest path, and on the same structures, with no atom moved, a second potential, PET-OMat, has 1.53 eV.", "The search follows a limited number of forms and hops, and can miss a lower path. Of 6 candidate hops, all were followed to a saddle.", "The remaining notes are on the crystal's structure and ground state.", "Learned potentials relaxed some other structures of this formula and put them higher, and DFT didn't calculate them, so one may still be lower."]}, "run_times": {"this_property": ["The learned potential PET-MAD, relaxations and nudged elastic bands for a vacancy's hops (95 atoms, at least 6 paths, minima and saddles relaxed again with 287 atoms): 7.3 min on 16 vCPUs (AMD EPYC).", "The learned potential PET-MAD, finite-difference Hessian to precondition DFT's steps, 2 runs (95 atoms): 75 to 79 s each on 4 vCPUs (AMD EPYC).", "r²SCAN single point, 7 runs (95 atoms, 1 k-point, spin-polarised): 14 to 20 s each on 4 vCPUs (AMD EPYC), summing to 1.9 min.", "Together these used 2.3 vCPU-hours."]}}